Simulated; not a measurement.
{"formula": "SrSnF4", "space_group": "P4/nmm", "property": "band gap under pressure", "method": {"name": "r²SCAN+rVV10, from cells of slightly less and more volume with the shape and atoms relaxed, at 0 K", "program": "dft", "known_error": "In our tests of r²SCAN on nine mostly stiff crystals without moments, the gap's dE/d ln V was on average 1.0 eV from the measured one and its dE/dP 7 meV per GPa, though a soft crystal's error per GPa can be many times that."}, "notes": ["Its molecules, chains or layers are only weakly bound to one another, so the modulus, and any slope per GPa, is rough.", "The slopes leave out spin–orbit coupling, which can change them.", "The remaining notes are on the crystal's structure and ground state.", "The gap of a halide in r²SCAN+rVV10 is typically 25 to 35% too narrow, by our tests."], "caution": "The crystal's structure or ground state is in some doubt; see the notes after the results.", "structure": {"origin_choice": 2, "cell": {"a": 4.232, "c": 10.268}, "sites": [["Sr", "2c", 0.25, 0.25, 0.1224], ["Sn", "2c", 0.25, 0.25, 0.628], ["F", "2a", 0.75, 0.25, 0], ["F", "2c", 0.25, 0.25, 0.8291], ["F", "4f", 0.75, 0.25, 0.303]], "relaxed_in": "r²SCAN+rVV10", "starting_structure": "a calculated one from the Materials Cloud three-dimensional crystals database, as copied in the data set Massive Atomic Diversity"}, "values": {"gap_slope_with_pressure_meV_per_GPa": -179, "gap_slope_with_log_volume_eV": 6.0, "least_direct_gap_slope_with_log_volume_eV": 2.28, "hydrostatic_bulk_modulus_GPa": 33.6}, "ground_state": {"method": "r²SCAN+rVV10", "program": "dft", "energy_above_hull_meV_per_atom": 15, "band_gap_eV": 3.68, "band_gap_with_spin_orbit_eV": 3.66, "magnetic_order": "none"}, "notes_on_the_results": {"notes": ["With 2% less and more volume (steps of 0.02 in ln V), and the shape and atoms relaxed, the pressure changes by +0.74 and −0.60 GPa, which is a bulk modulus of 33.6 GPa. Each 1% of volume changes a by 0.13% and c by 0.74%.", "The r²SCAN+rVV10 gap changes by −115 meV when squeezed and by +125 meV when stretched, so dE/d ln V is 6.00 eV and dE/dP is −178.5 meV per GPa.", "The least direct gap changes by −43 meV when squeezed and by +49 meV when stretched, so its dE/d ln V is 2.28 eV and its dE/dP is −67.9 meV per GPa.", "The remaining notes are on the crystal's structure and ground state.", "Learned potentials relaxed some other structures of this formula and put them higher, and DFT didn't calculate them, so one may still be lower."]}, "run_times": {"this_property": ["r²SCAN+rVV10 relaxation in a fixed cell, 5 runs (12 atoms, 196 k-points): from 7 s (1 step) to 11 s (5 steps) on 16 vCPUs (AMD EPYC), summing to 46 s.", "r²SCAN+rVV10 single point with band energies, 3 runs (12 atoms, 64 k-points, bands at 32 k-points): 8 s each on 4 vCPUs (AMD EPYC), summing to 24 s.", "Together these used 14 vCPU-minutes."]}}